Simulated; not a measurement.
{"formula": "Tl2NdTbS4", "space_group": "P2/m", "property": "band gap", "method": {"name": "HSE06, without phonons or spin–orbit coupling, but for the values that name the coupling", "program": "our DFT code", "known_error": "In our tests on six semiconductors with 4f electrons in the core, HSE06's gap was narrower than the measured one, mostly an edge of absorption, by 0.35 eV on average and by up to 0.6."}, "notes": ["Real 4f levels can lie within the gap, and absorb light below it.", "Coordinates of k are in the reciprocal axes of the conventional cell.", "The remaining notes are on the crystal's structure and ground state.", "Nd and Tb are calculated as trivalent, with their 4f electrons held in the core, so those moments and levels are left out. Their PAW files are pslibrary's, regenerated with an added f projector that was set by agreement with VASP.", "The ground state's values with spin–orbit coupling are our DFT code's without it, plus the changes that VASP finds in r²SCAN, since our DFT code can't add it with our PAW files that hold 4f electrons in the core."], "structure": {"cell": {"a": 7.062, "b": 4.075, "c": 7.805, "beta": 107.53}, "sites": [["Tl", "1a", 0, 0, 0], ["Tl", "1e", 0.5, 0.5, 0], ["Nd", "1f", 0, 0.5, 0.5], ["Tb", "1g", 0.5, 0, 0.5], ["S", "2m", 0.2426, 0, 0.7057], ["S", "2n", 0.2729, 0.5, 0.2975]], "relaxed_in": "r²SCAN+rVV10", "starting_structure": "a calculated one from the Alexandria database"}, "values": {"band_gap_eV": 2.11, "gap_type": "indirect", "valence_top_at": "zone-boundary point k = (0, 0, 0.5)", "conduction_bottom_at": "zone-boundary point k = (0.5, 0.5, −0.5)", "least_direct_gap_eV": 2.24, "least_direct_gap_at": "zone-boundary point k = (0, 0, 0.5)", "band_gap_with_spin_orbit_eV": 2.1, "least_direct_gap_with_spin_orbit_eV": 2.22}, "ground_state": {"method": "r²SCAN+rVV10", "program": "our DFT code", "energy_above_hull_meV_per_atom": 4, "band_gap_eV": 1.7, "band_gap_with_spin_orbit_eV": 1.68, "magnetic_order_without_4f_moments": "none"}, "notes_on_the_results": {"notes": ["The gap with spin–orbit coupling is HSE06's, less the 0.01 eV that the coupling takes from the gap in VASP's r²SCAN on this structure. That is only an estimate. The least direct gap with it is estimated in the same way. The coupling can't be added in our DFT code, since our PAW files with 4f electrons in the core are only scalar-relativistic."]}, "run_times": {"this_property": ["Our DFT code, HSE06 single point with band energies (8 atoms, 50 k-points, bands at 5 k-points): 1.9 min on 16 vCPUs (Intel Xeon)."]}}